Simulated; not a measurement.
{"formula": "Ti5In2C3", "space_group": "R-3m", "property": "optical response and colour of a metal", "method": {"name": "r²SCAN", "program": "dft", "known_error": "In our tests on 21 metals, its reflectance near 633 nm missed the measured one by 4 percentage points in the median, but by 19 to 28 in copper, TiN and AuAl₂, and in an earlier test by 38 in VN."}, "notes": ["The spectrum is that of independent particles, without local fields or spin–orbit coupling. The free electrons' damping isn't calculated, but taken as 0.1 eV. The transitions between bands are smeared by 0.1 eV, and their lifetimes, which would smooth peaks and dips, are left out.", "A reflectance is a flat surface's at normal incidence, and the colour is that of its mirror reflection in daylight. They and ε are means over polarisations. The film is free-standing and has that mean ε, and the sunlight is AM1.5G. The sphere is far smaller than the wavelength, and a value for a range is a mean over photon energy.", "The lowest plasmon is taken as the first energy at which ε₁ rises through zero with an ε₂ under 2, or under 5 if that zero is sharp. The strongest peak of energy loss can lie far higher. Over 8 eV ε₁ often grazes zero, so the plasmon can be many eV wide, and another zero could have counted. Its energy hasn't been tested against measurement."], "values": {"unscreened_plasma_energy_of_free_electrons_eV": 3.38, "least_unscreened_plasma_energy_over_polarisations_eV": 1.47, "polarisation_of_plasmon_and_onset": "across c", "lowest_plasmon_eV": 15.72, "interband_onset_eV": null, "reflectance_percent": {"450 nm": 48, "550 nm": 49, "633 nm": 51, "650 nm": 51}, "permittivity_at_633_nm": {"ε1": 5.8, "ε2": 21}, "interband_ε2": {"0.5 eV": 37, "0.75 eV": 28, "1 eV": 24, "1.25 eV": 19, "1.5 eV": 18, "2 eV": 20, "3 eV": 15, "5 eV": 11}, "colour_CIELAB": {"L*": 76, "a*": 1, "b*": 2, "C*": 2}, "sunlight_absorbed_by_an_opaque_piece_percent": 48, "daylight_through_a_10_nm_film_percent": 24, "width_of_hyperbolic_range_eV": 0.0, "absorption_of_a_small_sphere_in_water_um2_per_um3": {"400 to 700 nm": 13, "700 to 1350 nm": 5.3}, "mean_interband_ε2_from_800_to_2500_nm": 24}, "structure": {"cell": {"a": 3.123, "c": 49.832}, "sites": [["Ti", "3a", 0, 0, 0], ["Ti", "6c", 0, 0, 0.189], ["Ti", "6c", 0, 0, 0.2867], ["In", "6c", 0, 0, 0.0957], ["C", "3b", 0, 0, 0.5], ["C", "6c", 0, 0, 0.3593]], "relaxed_in": "r²SCAN", "starting_structure": "a calculated one, made by putting other elements into a structure from the Materials Project or the Crystallography Open Database and relaxing it with the learned potential PET-OMat"}, "ground_state": {"method": "r²SCAN", "program": "dft", "energy_above_hull_meV_per_atom": 1, "magnetic_order": "none"}, "notes_on_the_results": {"notes": ["The free electrons' plasma energy is 3.38 eV (4.0 across c and 1.5 along c). The plasmon is given for light polarised across c, where the crystal conducts best. That polarisation's ε₁ first rises through zero at 1.17 eV, but with an ε₂ of 21 that is too damped to count as a plasmon. The lowest zero that is sharp, or has little loss, is the plasmon at 15.72 eV.", "For light polarised across c, the ε₂ of the transitions between bands is already over 1 at 0.3 eV, the lowest energy that is looked at, so no onset is given. A clear window, in which it stays under 1 just above the plasmon, is looked for only where the plasmon lies under 5 eV.", "At 633 nm, depending on the polarisation, it reflects 52% across c and 48% along c, a contrast of 4 points.", "The absorption of a small sphere of it in water has no strong, clear peak between 0.5 and 5 eV, but rises to 50 μm² per μm³ by 5 eV. The sphere's plasmon needs ε₁ near −3.5 and a small ε₂.", "From 0.3 eV, the lowest energy that is looked at, to 1.16 eV, ε₁ is negative for one polarisation and positive for another, and that is the widest of several such stretches. But to count as hyperbolic it has to be larger in size than ε₂ in both, and no such range is 0.05 eV wide. Within that stretch it comes nearest at 0.53 eV, where ε is −37 + 51i across c and 18 + 25i along c."]}, "run_times": {"this_property": ["r²SCAN single point with independent-particle optics (10 atoms, 484 k-points, 69 empty bands, k·p interpolation between the k-points): 24 min on 4 vCPUs (AMD EPYC)."]}}